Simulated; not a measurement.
{"formula": "Ti3Zn", "space_group": "Pm-3n", "property": "a calculation that gave no result", "of": {"calculation": "magnetocrystalline anisotropy", "settings": {"functional": "r2SCAN", "self-consistent": false}}, "method": {"name": "magnetocrystalline anisotropy, for the crystal as relaxed in r²SCAN", "program": "dft"}, "caution": "The crystal's structure or ground state is in some doubt; see the notes after the results.", "structure": {"cell": {"a": 5.036}, "sites": [["Ti", "6c", 0.25, 0, 0.5], ["Zn", "2a", 0, 0, 0]], "relaxed_in": "r²SCAN", "starting_structure": "a calculated one from the Open Quantum Materials Database"}, "ground_state": {"method": "r²SCAN", "program": "dft", "energy_above_hull_meV_per_atom": 10, "magnetic_order": "antiferromagnetic", "kind_of_order_is_decided_in_this_method": false}, "notes_on_the_results": {"notes": ["The anisotropy is not settled, since the spins' response to spin–orbit coupling could not be solved.", "The remaining notes are on the crystal's structure and ground state.", "The magnetic order is undecided, since the lowest states are too close to rank with confidence. DFT often gives a metal weak moments that the real one lacks, so this one's may not be real."]}, "run_times": {"this_calculation": ["r²SCAN single point with force-theorem magnetic anisotropy, stopped by an error (16 atoms, 250 k-points, spin-polarised): 41 s on 16 vCPUs (AMD EPYC)."]}}